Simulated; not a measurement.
{"formula": "C5H4N2O5Pb", "space_group": "P2_1/c", "property": "electric field gradients and quadrupole couplings", "method": {"name": "r²SCAN+rVV10", "program": "dft", "known_error": "In our tests on 74 crystals, 83 quadrupole couplings of various elements lay typically 10% from the measured ones, and within 25% four times in five, though small ones can be far off."}, "notes": ["The gradients are for atoms at rest. Vzz is the tensor's principal value of largest size. A coupling is the size of eQVzz/h, for the isotope's tabulated quadrupole moment Q (Stone, IAEA, INDC(NDS)-0833, 2021). A site's number counts its element's sites in the structure's order.", "Spin–orbit coupling is left out, which can move the gradients at and beside Pb. In our tests it moved some heavy elements' by next to nothing, and Bi's in Bi₂Se₃ by over half.", "We haven't compared a gradient at Pb with measurement, so the known error doesn't cover it.", "Our tests had no ²H, and no ¹⁴N in a molecule. Where water or a CH₃, NH₃ or NH₄ group turns, a measured coupling is an average, and can be far smaller.", "The remaining notes are on the crystal's structure and ground state.", "Another structure of this formula may hold other molecules, as an isomer does, and then isn't a form of the same compound.", "The gap in r²SCAN+rVV10 is typically 20 to 30% too narrow, by our tests."], "caution": "Some of these results are doubtful; see the notes after them.", "structure": {"cell": {"a": 6.99, "b": 16.444, "c": 6.324, "beta": 111.05}, "sites": [["Pb", "4e", 0.2238, 0.0694, 0.4686], ["C", "4e", 0.0791, 0.7486, 0.7792], ["C", "4e", 0.2373, 0.6126, 0.8464], ["C", "4e", 0.2535, 0.6299, 0.3346], ["C", "4e", 0.2556, 0.7013, 0.8458], ["C", "4e", 0.449, 0.7424, 0.9114], ["O", "4e", 0.0601, 0.5808, 0.7923], ["O", "4e", 0.2447, 0.0717, 0.0917], ["O", "4e", 0.2595, 0.5542, 0.3297], ["O", "4e", 0.3754, 0.2127, 0.526], ["O", "4e", 0.3946, 0.5674, 0.9037], ["N", "4e", 0.0723, 0.6707, 0.2719], ["N", "4e", 0.4324, 0.6738, 0.4019], ["H", "4e", 0.0693, 0.2188, 0.7739], ["H", "4e", 0.1151, 0.0824, 0.9623], ["H", "4e", 0.2867, 0.019, 0.0495], ["H", "4e", 0.4357, 0.1409, 0.072]], "relaxed_in": "r²SCAN+rVV10", "starting_structure": "a measured one from the Crystallography Open Database"}, "values": {"sites": {"Pb": {"Vzz_1e21_V_per_m2": 6.02, "asymmetry": 0.63}, "C1": {"Vzz_1e21_V_per_m2": 4.45, "asymmetry": 0.47}, "C2": {"Vzz_1e21_V_per_m2": 3.61, "asymmetry": 0.4}, "C3": {"Vzz_1e21_V_per_m2": 2.69, "asymmetry": 0.63}, "C4": {"Vzz_1e21_V_per_m2": -0.4, "asymmetry": 0.79}, "C5": {"Vzz_1e21_V_per_m2": 3.12, "asymmetry": 0.85}, "O1": {"Vzz_1e21_V_per_m2": -12.0, "asymmetry": 0.73, "isotope": "17O", "quadrupole_coupling_size_MHz": 7.4, "highest_NQR_line_MHz": 2.05}, "O2": {"Vzz_1e21_V_per_m2": -11.1, "asymmetry": 0.82, "isotope": "17O", "quadrupole_coupling_size_MHz": 6.89, "highest_NQR_line_MHz": 1.88}, "O3": {"Vzz_1e21_V_per_m2": -13.6, "asymmetry": 0.62, "isotope": "17O", "quadrupole_coupling_size_MHz": 8.42, "highest_NQR_line_MHz": 2.37}, "O4": {"Vzz_1e21_V_per_m2": -13.5, "asymmetry": 0.63, "isotope": "17O", "quadrupole_coupling_size_MHz": 8.34, "highest_NQR_line_MHz": 2.35}, "O5": {"Vzz_1e21_V_per_m2": -11.4, "asymmetry": 0.77, "isotope": "17O", "quadrupole_coupling_size_MHz": 7.06, "highest_NQR_line_MHz": 1.94}, "N1": {"Vzz_1e21_V_per_m2": -5.79, "asymmetry": 0.59, "Vzz_axis": "at 56° to its shortest bond (to C)", "isotope": "14N", "quadrupole_coupling_size_MHz": 2.86, "highest_NQR_line_MHz": 2.57}, "N2": {"Vzz_1e21_V_per_m2": -5.24, "asymmetry": 0.48, "Vzz_axis": "at 88° to the line to its nearest atom, an H", "isotope": "14N", "quadrupole_coupling_size_MHz": 2.59, "highest_NQR_line_MHz": 2.25}, "H1": {"Vzz_1e21_V_per_m2": 2.74, "asymmetry": 0.03, "isotope": "2H", "quadrupole_coupling_size_MHz": 0.189, "highest_NQR_line_MHz": 0.143}, "H2": {"Vzz_1e21_V_per_m2": 2.96, "asymmetry": 0.11, "isotope": "2H", "quadrupole_coupling_size_MHz": 0.204, "highest_NQR_line_MHz": 0.159}, "H3": {"Vzz_1e21_V_per_m2": 3.48, "asymmetry": 0.08, "isotope": "2H", "quadrupole_coupling_size_MHz": 0.241, "highest_NQR_line_MHz": 0.185}, "H4": {"Vzz_1e21_V_per_m2": 2.77, "asymmetry": 0.17, "isotope": "2H", "quadrupole_coupling_size_MHz": 0.192, "highest_NQR_line_MHz": 0.152}}}, "ground_state": {"method": "r²SCAN+rVV10", "program": "dft", "energy_above_hull_meV_per_atom": 95, "magnetic_order": "none"}, "notes_on_the_results": {"notes": ["By Löwdin's projections, N1's p orbital along the axis of Vzz holds 1.52 electrons, and the two across it 1.23 each on average; N2's p orbital along the axis of Vzz holds 1.54 electrons, and the two across it 1.26 each on average. These counts move charge from anions to cations, so they compare only between sites with like neighbours, and to about 0.03 electron. In our tests such counts followed large changes of a gradient, but not always those of about 10%.", "Where the asymmetry is near 1, Vzz's sign and axis say little.", "The remaining notes are on the crystal's structure and ground state.", "Another structure of this formula, a measured one (COD 2015677) in space group P2_1/c too but with its atoms arranged differently, lies 26 meV per atom above the crystal."]}, "run_times": {"this_property": ["r²SCAN+rVV10 single point with electric field gradients (68 atoms, 60 k-points): 32 s on 16 vCPUs (AMD EPYC).", "r²SCAN+rVV10 single point (68 atoms, 60 k-points): 45 s on 16 vCPUs (AMD EPYC).", "Together these used 21 vCPU-minutes."]}}